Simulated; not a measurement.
{"formula": "InGa3N4", "space_group": "P-43m", "property": "Seebeck coefficient against doping and temperature", "of": {"carriers": "holes"}, "method": {"name": "Boltzmann equation at a constant relaxation time, on HSE06's bands with spin–orbit coupling, as our own script fitted them to its levels and r²SCAN's", "program": "The DFT code and BoltzTraP2 26.3.1"}, "notes": ["BoltzTraP2 interpolated the bands from 158 k-points that symmetry leaves distinct, and misses further points near the edges by about 1 meV.", "Each mass is that of one parabolic band with as many holes and the same conductivity or Seebeck coefficient.", "While one sign of carrier conducts, the coefficient depends on how the relaxation time changes with energy, and not on its length. The second set of values has scattering in proportion to the density of states, which in doped crystals missed measurements by more, nearly always falling short, and sometimes had the wrong sign.", "Doping only moves the Fermi level in the static crystal's bands, which is crude at 10²¹ per cm³. Phonon drag and polarons are left out, and whether the crystal can be so doped or so heated isn't calculated.", "The remaining notes are on the crystal's structure and ground state.", "The gap in r²SCAN is typically 20 to 30% too narrow, by our tests."], "caution": "Some of these results are doubtful; see the notes after them.", "structure": {"cell": {"a": 4.623}, "sites": [["In", "1a", 0, 0, 0], ["Ga", "3c", 0, 0.5, 0.5], ["N", "4e", 0.2645, 0.2645, 0.2645]], "relaxed_in": "r²SCAN", "starting_structure": "a calculated one from the Alexandria database"}, "values": {"net_doping_per_cm3": [1e+18, 1e+19, 1e+20, 1e+21], "seebeck_coefficient_microvolt_per_K": {"300 K": [652, 454, 260, 94], "600 K": [739, 541, 344, 158], "900 K": [788, 590, 392, 201]}, "seebeck_coefficient_with_scattering_by_density_of_states_microvolt_per_K": {"300 K": [589, 392, 210, 71], "600 K": [693, 495, 301, 126], "900 K": [745, 547, 350, 163]}, "conductivity_over_relaxation_time_1e18_per_ohm_m_s": {"300 K": [0.025, 0.25, 2.5, 26], "600 K": [0.025, 0.25, 2.5, 26], "900 K": [0.026, 0.26, 2.6, 26]}, "fermi_level_below_the_valence_band_top_eV": {"300 K": [-0.12, -0.06, 0.0, 0.11], "600 K": [-0.31, -0.19, -0.06, 0.09], "900 K": [-0.51, -0.33, -0.15, 0.06]}, "conductivity_mass_in_electron_masses": {"300 K": [1.1, 1.1, 1.1, 1.1], "600 K": [1.1, 1.1, 1.1, 1.1], "900 K": [1.1, 1.1, 1.1, 1.1]}, "seebeck_mass_in_electron_masses": {"300 K": [3.4, 3.4, 3.4, 3.3], "600 K": [3.3, 3.3, 3.3, 3.3], "900 K": [3.3, 3.3, 3.3, 3.2]}, "highest_power_factor_over_relaxation_time_1e10_W_per_m_K2_s": {"300 K": 24, "600 K": 64, "900 K": 100}, "doping_at_that_power_factor_per_cm3": {"300 K": 6e+20, "600 K": 1e+21, "900 K": 1e+21}, "seebeck_coefficient_at_that_power_factor_microvolt_per_K": {"300 K": 130, "600 K": 158, "900 K": 201}, "gap_of_these_bands_eV": 2.14}, "ground_state": {"method": "r²SCAN", "program": "dft", "energy_above_hull_meV_per_atom": 55, "magnetic_order": "none"}, "notes_on_the_results": {"notes": ["The bands are r²SCAN's, corrected by a fit to HSE06's own levels at 53 k-points. Near the edges the fit misses a point that is left out of it by about 2 meV, on average.", "The bands have a gap of 2.14 eV, against a gap of 1.36 eV in r²SCAN with spin–orbit coupling.", "Within 0.3 eV of their top, the valence bands have maxima at Γ (one valley, shared by 2 bands) and at Γ (one valley, 0.03 eV lower).", "The highest power factor is sought among the dopings of 10¹⁷ to 10²¹ per cm³ that give the coefficient the carriers' own sign, and leave the Fermi level within 0.5 eV of the gap. At 600 and 900 K it is still rising at one of those limits."], "on_the_method": {"known_error": "In our only tests with gaps over 1 eV in r²SCAN, on three oxides and TiCoSb, whose gaps reach 2.2 eV, it fell short of all 14 measured coefficients, typically by a third."}}, "run_times": {"this_property": ["r²SCAN+SOC single point with band energies, 4 runs (8 atoms, 5×5×5 k-mesh): from 7 s (bands at 2 k-points) to 15 s (bands at 28 k-points) on 4 vCPUs (Intel Xeon), summing to 45 s.", "r²SCAN+SOC single point with band energies, 2 runs (8 atoms, 5×5×5 k-mesh): 7 s (bands at 67 k-points) and 9 s (bands at 83 k-points) on 16 vCPUs (AMD EPYC).", "Gaussian-process model of a hybrid's correction to the bands, 3 runs: 1 s each on 4 vCPUs (AMD EPYC), summing to 3 s.", "HSE06+SOC single point with band energies, 2 runs (8 atoms, 54 k-points, light settings): 73 s (bands at 25 k-points) and 74 s (bands at 20 k-points) on 16 vCPUs (Intel Xeon).", "BoltzTraP2, band interpolation and Boltzmann transport (8 atoms, 10 bands, 158 irreducible k-points): 8 s on 4 vCPUs (AMD EPYC).", "BoltzTraP2, band interpolation and search for valleys (8 atoms, 10 bands, 158 irreducible k-points): 10 s on 4 vCPUs (AMD EPYC).", "Together these used 48 vCPU-minutes."]}}